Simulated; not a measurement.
{"formula": "Mg3Sb2", "space_group": "Fdd2", "property": "electric field gradients and quadrupole couplings", "method": {"name": "r²SCAN+rVV10", "program": "dft", "known_error": "In our tests on 74 crystals, 83 quadrupole couplings of various elements lay typically 10% from the measured ones, and within 25% four times in five, though small ones can be far off."}, "notes": ["The gradients are for atoms at rest. Vzz is the tensor's principal value of largest size. A coupling is the size of eQVzz/h, for the isotope's tabulated quadrupole moment Q (Stone, IAEA, INDC(NDS)-0833, 2021). A site's number counts its element's sites in the structure's order.", "Spin–orbit coupling is left out, which can move the gradients at and beside Sb. In our tests it moved some heavy elements' by next to nothing, and Bi's in Bi₂Se₃ by over half."], "caution": "Some of these results are doubtful; see the notes after them.", "values": {"sites": {"Mg1": {"Vzz_1e21_V_per_m2": 2.53, "asymmetry": 0.5, "isotope": "25Mg", "quadrupole_coupling_size_MHz": 12.2, "highest_NQR_line_MHz": 3.5}, "Mg2": {"Vzz_1e21_V_per_m2": 0.76, "asymmetry": 0.87, "isotope": "25Mg", "quadrupole_coupling_size_MHz": 3.68, "highest_NQR_line_MHz": 0.995}, "Sb": {"Vzz_1e21_V_per_m2": 7.16, "asymmetry": 0.38, "Vzz_axis": "at 72° to its shortest bond (to Mg)", "isotope": "121Sb", "quadrupole_coupling_size_MHz": 94.1, "highest_NQR_line_MHz": 27.5}}}, "structure": {"cell": {"a": 14.847, "b": 16.352, "c": 4.704}, "sites": [["Mg", "8a", 0, 0, 0], ["Mg", "16b", 0.0126, 0.1795, 0.4302], ["Sb", "16b", 0.0937, 0.3383, 0.4319]], "relaxed_in": "r²SCAN+rVV10", "starting_structure": "a calculated one from the Alexandria database"}, "ground_state": {"method": "r²SCAN+rVV10", "program": "dft", "energy_above_hull_meV_per_atom": 106, "magnetic_order": "none"}, "notes_on_the_results": {"notes": ["By Löwdin's projections, Sb's p orbital along the axis of Vzz holds 1.64 electrons, and the two across it 1.65 each on average. These counts move charge from anions to cations, so they compare only between sites with like neighbours, and to about 0.03 electron. In our tests an imbalance of under 0.2 electron followed the gradient poorly.", "Where the asymmetry is near 1, Vzz's sign and axis say little.", "The remaining notes are on the crystal's structure and ground state.", "The crystal lies 106 meV per atom above another structure of this formula, one from the Materials Project in space group Ia-3.", "Another structure of this formula, a measured one (COD 1539534) in space group P-3m1, lies 99 meV per atom below the crystal.", "In r²SCAN+rVV10, a gap as narrow as this crystal's is often half the real one, or less."]}, "run_times": {"this_property": ["r²SCAN+rVV10 single point with electric field gradients (10 atoms, 160 k-points): 37 s on 4 vCPUs (Intel Xeon).", "r²SCAN+rVV10 single point (10 atoms, 160 k-points): 50 s on 4 vCPUs (Intel Xeon).", "Together these used 5.8 vCPU-minutes."]}}